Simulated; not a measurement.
{"formula": "RbBiAuCl6", "space_group": "C2", "property": "refractive index and optical absorption", "method": {"name": "r²SCAN+rVV10 by independent particles, moved to HSE06's gap, without excitons, local fields, phonons or spin–orbit coupling", "program": "dft", "known_error": "We have no test on magnets, and in our tests on 54 other crystals with direct gaps over 1.2 eV, it missed the refractive index measured below the gap by 3% on average."}, "notes": ["The onsets share the error of HSE06's gap. We have no test on such magnets, and in our tests on 44 magnetic insulators of 3d metals HSE06 missed the measured gap by 0.7 eV on average.", "The remaining notes are on the crystal's structure and ground state.", "Without a U, the gap in r²SCAN+rVV10 of a compound with moments on an open d shell can be several times too narrow.", "r²SCAN+rVV10 can choose the wrong magnetic order, or give one to a crystal that really has none."], "caution": "Some of these results are doubtful; see the notes after them.", "values": {"refractive_index_at_long_wavelengths": 1.88, "electronic_permittivity": 3.52, "refractive_index_at_589_nm": 1.91, "refractive_index_at_589_nm_by_polarisation": {"at 41° from a": 1.82, "at 36° from b": 1.94, "at 54° from b": 1.96}, "birefringence_at_long_wavelengths": 0.14, "birefringence_at_589_nm": 0.143, "abbe_number": null, "onset_of_direct_absorption_at_1_per_μm_eV": 1.83, "onset_above_band_gap_eV": 0.09, "onset_of_direct_absorption_at_10_per_μm_eV": 4.38, "direct_absorption_at_589_nm_per_μm": 0, "efficiency_of_an_ideal_solar_cell_0.5_μm_thick_by_direct_absorption_percent": 6.0}, "structure": {"cell": {"a": 7.408, "b": 11.355, "c": 6.95, "beta": 96.92}, "sites": [["Rb", "2a", 0, 0, 0], ["Bi", "2b", 0, 0.3494, 0.5], ["Au", "2b", 0, 0.6995, 0.5], ["Cl", "4c", 0.1263, 0.5491, 0.7265], ["Cl", "4c", 0.1696, 0.2129, 0.7604], ["Cl", "4c", 0.187, 0.8504, 0.681]], "relaxed_in": "r²SCAN+rVV10", "starting_structure": "a calculated one from the Alexandria database"}, "ground_state": {"method": "r²SCAN+rVV10", "program": "dft", "energy_above_hull_meV_per_atom": 98, "magnetic_order": "antiferromagnetic"}, "notes_on_the_results": {"notes": ["Every transition is moved up by 0.95 eV, which makes the least direct gap 1.83 eV, as in HSE06. The band gap in HSE06 is 1.74 eV, and without phonons nothing is absorbed between the two.", "The transition across r²SCAN+rVV10's least direct gap is weak: its Kane energy 2|p|²/m is 0.03 eV, as a mean over polarisations. No transition at that point up to 3.0 eV higher has a mean Kane energy of 1 eV.", "Up to 9 eV, the mean ε₂, smoothed by 0.1 eV, has 7 peaks, of which the lowest in energy and the most prominent are 0.19 at 2.8 eV, 4.0 at 5.5 eV, 3.7 at 6.0 eV and 4.2 at 6.8 eV.", "The mean index rises by 0.2667 from 656 to 486 nm, for an Abbe number of 3.4, which doesn't count, since the crystal absorbs at or near those wavelengths.", "Sunlight (AM1.5G) offers 21.3 mA/cm² above the band gap of 1.74 eV, of which a film 500 nm thick on a mirror, with no reflection at its front, absorbs 4.6 by direct transitions. With only the radiative loss of a perfect absorber with that gap, a film's efficiency would be 6.0%. That is as uncertain as the absorption near the edge.", "The shift exceeds the gap that it corrects, so the strength of the absorption near the edge is uncertain. Where that absorption is strong, the index is uncertain too, even at long wavelengths. In a magnet one shift for all transitions is crude, and those within an ion's own shell, which colour many such crystals, are missing. If p, d or f levels of Bi and Au form a band edge, spin–orbit coupling mixes them, which can brighten a weak or forbidden transition, though not one that parity forbids."]}, "run_times": {"this_property": ["HSE06 single point with band energies (18 atoms, 18 k-points, bands at 8 k-points, spin-polarised): 86 s on 32 vCPUs (Intel Xeon).", "r²SCAN+rVV10 single point with independent-particle optics (18 atoms, 90 k-points, 186 bands, k·p interpolation between the k-points, spin-polarised): 1.7 min on 16 vCPUs (AMD EPYC).", "r²SCAN+rVV10 single point with independent-particle optics (18 atoms, 90 k-points, 1 k-point for the optics, 30 empty bands, spin-polarised): 8.1 min on 16 vCPUs (Intel Xeon).", "Together these used 3.4 vCPU-hours."]}}